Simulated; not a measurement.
{"material": "amorphous Al₀.₇Ti₀.₃O₁.₄₁N₀.₁₆ on 4H-SiC", "family": "amorphous insulators on GaN and silicon carbide", "design": {"channel": "4H-SiC", "host": "Al", "guest": "Ti", "share": 0.3, "nitrogen": 0.1}, "what": "one periodic stack of amorphous Al₀.₇Ti₀.₃O₁.₄₁N₀.₁₆ and 4H-SiC(0001), with two interfaces", "formula": "Al30Ti13C120H24N8O71Si120", "method": "Quenched from the melt with the learned potential PET-MAD, and partly relaxed in r²SCAN with the channel's inner planes held. The barriers use this stack's line-up, HSE06 edges for the channel, and dielectric-dependent PBE0 edges for the vibrating glass. The channel is two mirrored halves, whose backs are capped with hydrogen and face each other across a gap.", "check_against_measurements": {"summary": "Barriers for holes were compared with 18 photoemission values from three groups, mostly of simple oxides on GaN. A change of insulator within one group's values was 0.63 eV off, against 1.03 eV for predicting no change, but among the metal oxides alone it was hardly better than predicting no change. Barriers for electrons failed the same check (1.6 eV off, no better than no change), and oxynitrides, the interface's own dipole and the other properties are unchecked.", "properties": {"barrier for holes": {"bar": "missed, with an error in a change of 0.63 eV, where 0.5 was allowed and predicting no change gives 1.03", "least_change_taken_as_resolved": "0.65 eV"}}, "failed": {"barrier for electrons": "an error in a change of 1.63 eV, against a bar of 0.50 and 1.60 for predicting no change"}}, "known_limit": "Against 12 measured cases on GaN and SiC, ten of this method's conduction edges were within about 0.8 eV, as often high as low. MgO's was about 3 eV too low, and that of an oxide of Al and Ti 1.5 eV too high. So a change in the barrier for electrons between insulators was no better than predicting none.", "caveats": ["By our own rule, a cell is partly crystallised if its cations' strongest Bragg peak is over half a perfect crystal's. Glassy ones have 0.15 to 0.4 of it, and some lie between.", "The hybrid's gaps of these glasses can miss those of real films by about 2 eV either way. Silica's is 9.9 eV against a measured 8.9 (Afanas'ev and Stesmans, 2000), and MgO's barriers on GaN are 2.3 eV for holes and 0.1 for electrons, against a measured 1.2 and 2.8 (Supardan and colleagues, 2019)."], "why_null": "On GaN, this method put the conduction edge about 3 eV too low for MgO, and 1.5 eV too high for an oxide of Al and Ti, so it gives no barrier for electrons for insulators like those.", "against_photoemission": "This very pair wasn't compared. In the check's Al₂O₃ on 4H-SiC, the insulator's conduction edge over the channel's valence edge is 0.82 eV below one group's measured value, and the barrier for holes is 0.71 eV above one group's measured value. Nitrogen moves the valence edge, and this design may miss by another amount.", "quench_ps": 13.8, "partly_crystallised": false, "strongest_bragg_peak_of_the_cations": 0.393, "barriers_ev": {"electrons": null, "holes": 1.929}, "r2scan_gap_at_one_k_point_ev": 1.678, "largest_force_left_ev_angstrom": 0.46, "structure_from_learned_potential": {"lattice_angstrom": [[9.228, 5.328, 0.0], [-9.228, 5.328, 0.0], [0.0, 0.0, 45.119]], "sites_fractional": [["Si", 0.002, 0.5052, 0.6067], ["Si", 0.1687, 0.8381, 0.6068], ["Si", 0.0041, 0.0091, 0.6081], ["Si", 0.175, 0.3459, 0.609], ["Si", 0.3348, 0.6726, 0.6058], ["Si", 0.3331, 0.1693, 0.6076], ["Si", 0.5032, 0.5076, 0.6068], ["Si", 0.6703, 0.8373, 0.6065], ["Si", 0.4989, 0.0022, 0.6073], ["Si", 0.6731, 0.3373, 0.608], ["Si", 0.8372, 0.6728, 0.6095], ["Si", 0.8344, 0.1661, 0.6072], ["C", 0.1672, 0.6705, 0.5925], ["C", 0.3338, 0.0039, 0.5929], ["C", 0.1693, 0.1752, 0.5941], ["C", 0.3373, 0.5065, 0.5928], ["C", 0.5032, 0.837, 0.5932], ["C", 0.5035, 0.3374, 0.5951], ["C", 0.6714, 0.6706, 0.5937], ["C", 0.8359, 0.0033, 0.5931], ["C", 0.6686, 0.1687, 0.5939], ["C", 0.8359, 0.5064, 0.594], ["C", 0.0016, 0.8388, 0.5947], ["C", 0.0022, 0.336, 0.5947], ["Si", 0.1665, 0.6673, 0.5511], ["Si", 0.3332, 0.0006, 0.5515], ["Si", 0.1669, 0.1684, 0.552], ["Si", 0.3337, 0.5007, 0.5513], ["Si", 0.5005, 0.8338, 0.5514], ["Si", 0.5007, 0.3338, 0.5522], ["Si", 0.6678, 0.6672, 0.5516], ["Si", 0.8338, 0.0007, 0.5514], ["Si", 0.6669, 0.1669, 0.5518], ["Si", 0.8337, 0.5015, 0.5519], ["Si", 0.9999, 0.834, 0.5521], ["Si", 0.0005, 0.3334, 0.552], ["C", 0.1667, 0.5, 0.5377], ["C", 0.3333, 0.8333, 0.5377], ["C", 0.1667, 1.0, 0.5377], ["C", 0.3333, 0.3333, 0.5377], ["C", 0.5, 0.6667, 0.5377], ["C", 0.5, 0.1667, 0.5377], ["C", 0.6667, 0.5, 0.5377], ["C", 0.8333, 0.8333, 0.5377], ["C", 0.6667, 1.0, 0.5377], ["C", 0.8333, 0.3333, 0.5377], ["C", 0.0, 0.6667, 0.5377], ["C", 0.0, 0.1667, 0.5377], ["Si", 0.1667, 0.5, 0.4958], ["Si", 0.3333, 0.8333, 0.4958], ["Si", 0.1667, 1.0, 0.4958], ["Si", 0.3333, 0.3333, 0.4958], ["Si", 0.5, 0.6667, 0.4958], ["Si", 0.5, 0.1667, 0.4958], ["Si", 0.6667, 0.5, 0.4958], ["Si", 0.8333, 0.8333, 0.4958], ["Si", 0.6667, 1.0, 0.4958], ["Si", 0.8333, 0.3333, 0.4958], ["Si", 0.0, 0.6667, 0.4958], ["Si", 0.0, 0.1667, 0.4958], ["C", 0.1667, 0.6667, 0.4818], ["C", 0.3333, 0.0, 0.4818], ["C", 0.1667, 0.1667, 0.4818], ["C", 0.3333, 0.5, 0.4818], ["C", 0.5, 0.8333, 0.4818], ["C", 0.5, 0.3333, 0.4818], ["C", 0.6667, 0.6667, 0.4818], ["C", 0.8333, 0.0, 0.4818], ["C", 0.6667, 0.1667, 0.4818], ["C", 0.8333, 0.5, 0.4818], ["C", 0.0, 0.8333, 0.4818], ["C", 0.0, 0.3333, 0.4818], ["Si", 0.1667, 0.6667, 0.4399], ["Si", 0.3333, 0.0, 0.4399], ["Si", 0.1667, 0.1667, 0.4399], ["Si", 0.3333, 0.5, 0.4399], ["Si", 0.5, 0.8333, 0.4399], ["Si", 0.5, 0.3333, 0.4399], ["Si", 0.6667, 0.6667, 0.4399], ["Si", 0.8333, 0.0, 0.4399], ["Si", 0.6667, 0.1667, 0.4399], ["Si", 0.8333, 0.5, 0.4399], ["Si", 0.0, 0.8333, 0.4399], ["Si", 0.0, 0.3333, 0.4399], ["C", 1.0, 0.5, 0.4261], ["C", 0.1667, 0.8333, 0.4261], ["C", 0.0, 0.0, 0.4261], ["C", 0.1667, 0.3333, 0.4261], ["C", 0.3333, 0.6667, 0.4261], ["C", 0.3333, 0.1667, 0.4261], ["C", 0.5, 0.5, 0.4261], ["C", 0.6667, 0.8333, 0.4261], ["C", 0.5, 1.0, 0.4261], ["C", 0.6667, 0.3333, 0.4261], ["C", 0.8333, 0.6667, 0.4261], ["C", 0.8333, 0.1667, 0.4261], ["Si", 1.0, 0.5, 0.3842], ["Si", 0.1667, 0.8333, 0.3842], ["Si", 0.0, 0.0, 0.3842], ["Si", 0.1667, 0.3333, 0.3842], ["Si", 0.3333, 0.6667, 0.3842], ["Si", 0.3333, 0.1667, 0.3842], ["Si", 0.5, 0.5, 0.3842], ["Si", 0.6667, 0.8333, 0.3842], ["Si", 0.5, 1.0, 0.3842], ["Si", 0.6667, 0.3333, 0.3842], ["Si", 0.8333, 0.6667, 0.3842], ["Si", 0.8333, 0.1667, 0.3842], ["C", 0.1667, 0.6667, 0.3702], ["C", 0.3333, 0.0, 0.3702], ["C", 0.1667, 0.1667, 0.3702], ["C", 0.3333, 0.5, 0.3702], ["C", 0.5, 0.8333, 0.3702], ["C", 0.5, 0.3333, 0.3702], ["C", 0.6667, 0.6667, 0.3702], ["C", 0.8333, 0.0, 0.3702], ["C", 0.6667, 0.1667, 0.3702], ["C", 0.8333, 0.5, 0.3702], ["C", 0.0, 0.8333, 0.3702], ["C", 0.0, 0.3333, 0.3702], ["H", 0.1667, 0.6667, 0.3465], ["H", 0.3333, 0.0, 0.3465], ["H", 0.1667, 0.1667, 0.3465], ["H", 0.3333, 0.5, 0.3465], ["H", 0.5, 0.8333, 0.3465], ["H", 0.5, 0.3333, 0.3465], ["H", 0.6667, 0.6667, 0.3465], ["H", 0.8333, 0.0, 0.3465], ["H", 0.6667, 0.1667, 0.3465], ["H", 0.8333, 0.5, 0.3465], ["H", 0.0, 0.8333, 0.3465], ["H", 0.0, 0.3333, 0.3465], ["Si", 0.0042, 0.5073, 0.0011], ["Si", 0.1726, 0.8393, 0.9978], ["Si", 0.0008, 0.0064, 0.9977], ["Si", 0.1667, 0.3359, 0.0008], ["Si", 0.3343, 0.6689, 0.0011], ["Si", 0.335, 0.1708, 0.9998], ["Si", 0.4957, 0.5018, 0.9995], ["Si", 0.664, 0.8373, 0.9982], ["Si", 0.4996, 0.0024, 0.0011], ["Si", 0.6683, 0.3344, 0.001], ["Si", 0.828, 0.6647, 0.9977], ["Si", 0.8351, 0.1722, 0.0003], ["C", 0.1698, 0.6728, 0.0142], ["C", 0.3338, 0.0043, 0.0142], ["C", 0.1671, 0.1691, 0.0139], ["C", 0.3312, 0.5013, 0.0146], ["C", 0.4995, 0.8351, 0.0148], ["C", 0.5026, 0.3377, 0.0136], ["C", 0.6649, 0.6697, 0.0127], ["C", 0.8331, 0.0033, 0.0128], ["C", 0.6684, 0.1692, 0.0142], ["C", 0.8339, 0.5027, 0.014], ["C", 0.9993, 0.8352, 0.0106], ["C", 0.0006, 0.3371, 0.0144], ["Si", 0.1675, 0.6683, 0.0558], ["Si", 0.3328, 0.0002, 0.0557], ["Si", 0.1665, 0.1666, 0.0556], ["Si", 0.333, 0.5002, 0.0561], ["Si", 0.4999, 0.8333, 0.056], ["Si", 0.5005, 0.3343, 0.0556], ["Si", 0.6665, 0.6674, 0.055], ["Si", 0.8332, 0.0003, 0.0552], ["Si", 0.6671, 0.167, 0.0561], ["Si", 0.8333, 0.5008, 0.0558], ["Si", 0.9998, 0.8338, 0.0543], ["Si", 0.0001, 0.3337, 0.0561], ["C", 0.1667, 0.5, 0.0696], ["C", 0.3333, 0.8333, 0.0696], ["C", 0.1667, 1.0, 0.0696], ["C", 0.3333, 0.3333, 0.0696], ["C", 0.5, 0.6667, 0.0696], ["C", 0.5, 0.1667, 0.0696], ["C", 0.6667, 0.5, 0.0696], ["C", 0.8333, 0.8333, 0.0696], ["C", 0.6667, 1.0, 0.0696], ["C", 0.8333, 0.3333, 0.0696], ["C", 0.0, 0.6667, 0.0696], ["C", 0.0, 0.1667, 0.0696], ["Si", 0.1667, 0.5, 0.1116], ["Si", 0.3333, 0.8333, 0.1116], ["Si", 0.1667, 1.0, 0.1116], ["Si", 0.3333, 0.3333, 0.1116], ["Si", 0.5, 0.6667, 0.1116], ["Si", 0.5, 0.1667, 0.1116], ["Si", 0.6667, 0.5, 0.1116], ["Si", 0.8333, 0.8333, 0.1116], ["Si", 0.6667, 1.0, 0.1116], ["Si", 0.8333, 0.3333, 0.1116], ["Si", 0.0, 0.6667, 0.1116], ["Si", 0.0, 0.1667, 0.1116], ["C", 0.1667, 0.6667, 0.1256], ["C", 0.3333, 0.0, 0.1256], ["C", 0.1667, 0.1667, 0.1256], ["C", 0.3333, 0.5, 0.1256], ["C", 0.5, 0.8333, 0.1256], ["C", 0.5, 0.3333, 0.1256], ["C", 0.6667, 0.6667, 0.1256], ["C", 0.8333, 0.0, 0.1256], ["C", 0.6667, 0.1667, 0.1256], ["C", 0.8333, 0.5, 0.1256], ["C", 0.0, 0.8333, 0.1256], ["C", 0.0, 0.3333, 0.1256], ["Si", 0.1667, 0.6667, 0.1674], ["Si", 0.3333, 0.0, 0.1674], ["Si", 0.1667, 0.1667, 0.1674], ["Si", 0.3333, 0.5, 0.1674], ["Si", 0.5, 0.8333, 0.1674], ["Si", 0.5, 0.3333, 0.1674], ["Si", 0.6667, 0.6667, 0.1674], ["Si", 0.8333, 0.0, 0.1674], ["Si", 0.6667, 0.1667, 0.1674], ["Si", 0.8333, 0.5, 0.1674], ["Si", 0.0, 0.8333, 0.1674], ["Si", 0.0, 0.3333, 0.1674], ["C", 1.0, 0.5, 0.1812], ["C", 0.1667, 0.8333, 0.1812], ["C", 0.0, 0.0, 0.1812], ["C", 0.1667, 0.3333, 0.1812], ["C", 0.3333, 0.6667, 0.1812], ["C", 0.3333, 0.1667, 0.1812], ["C", 0.5, 0.5, 0.1812], ["C", 0.6667, 0.8333, 0.1812], ["C", 0.5, 1.0, 0.1812], ["C", 0.6667, 0.3333, 0.1812], ["C", 0.8333, 0.6667, 0.1812], ["C", 0.8333, 0.1667, 0.1812], ["Si", 1.0, 0.5, 0.2232], ["Si", 0.1667, 0.8333, 0.2232], ["Si", 0.0, 0.0, 0.2232], ["Si", 0.1667, 0.3333, 0.2232], ["Si", 0.3333, 0.6667, 0.2232], ["Si", 0.3333, 0.1667, 0.2232], ["Si", 0.5, 0.5, 0.2232], ["Si", 0.6667, 0.8333, 0.2232], ["Si", 0.5, 1.0, 0.2232], ["Si", 0.6667, 0.3333, 0.2232], ["Si", 0.8333, 0.6667, 0.2232], ["Si", 0.8333, 0.1667, 0.2232], ["C", 0.1667, 0.6667, 0.2372], ["C", 0.3333, 0.0, 0.2372], ["C", 0.1667, 0.1667, 0.2372], ["C", 0.3333, 0.5, 0.2372], ["C", 0.5, 0.8333, 0.2372], ["C", 0.5, 0.3333, 0.2372], ["C", 0.6667, 0.6667, 0.2372], ["C", 0.8333, 0.0, 0.2372], ["C", 0.6667, 0.1667, 0.2372], ["C", 0.8333, 0.5, 0.2372], ["C", 0.0, 0.8333, 0.2372], ["C", 0.0, 0.3333, 0.2372], ["H", 0.1667, 0.6667, 0.2609], ["H", 0.3333, 0.0, 0.2609], ["H", 0.1667, 0.1667, 0.2609], ["H", 0.3333, 0.5, 0.2609], ["H", 0.5, 0.8333, 0.2609], ["H", 0.5, 0.3333, 0.2609], ["H", 0.6667, 0.6667, 0.2609], ["H", 0.8333, 0.0, 0.2609], ["H", 0.6667, 0.1667, 0.2609], ["H", 0.8333, 0.5, 0.2609], ["H", 0.0, 0.8333, 0.2609], ["H", 0.0, 0.3333, 0.2609], ["O", 0.439, 0.0225, 0.8575], ["Ti", 0.2299, 0.8934, 0.7702], ["Al", 0.0855, 0.3569, 0.8839], ["Al", 0.9762, 0.9783, 0.8317], ["O", 0.3609, 0.0769, 0.9108], ["O", 0.1728, 0.835, 0.6434], ["O", 0.3463, 0.8318, 0.7499], ["O", 0.8501, 0.6359, 0.8616], ["Ti", 0.8865, 0.7851, 0.7722], ["Al", 0.7169, 0.484, 0.9398], ["O", 0.2028, 0.3901, 0.645], ["O", 0.0924, 0.9366, 0.8544], ["O", 0.5745, 0.2015, 0.808], ["O", 0.9992, 0.0219, 0.6441], ["O", 0.972, 0.4121, 0.8664], ["Al", 0.4933, 0.8452, 0.9478], ["O", 0.0162, 0.5215, 0.9655], ["O", 0.9204, 0.6036, 0.7035], ["Ti", 0.2458, 0.4926, 0.7661], ["O", 0.1003, 0.1187, 0.8081], ["Al", 0.4707, 0.4639, 0.8931], ["N", 0.4065, 0.8563, 0.9134], ["Al", 0.0314, 0.7399, 0.6763], ["O", 0.6749, 0.1395, 0.9103], ["O", 0.6468, 0.8443, 0.9626], ["O", 0.8313, 0.1511, 0.6451], ["Ti", 0.974, 0.5652, 0.7392], ["O", 0.5565, 0.6564, 0.8095], ["O", 0.6673, 0.3143, 0.8621], ["O", 0.3208, 0.6789, 0.6421], ["O", 0.8213, 0.4094, 0.7564], ["O", 0.8611, 0.8119, 0.8128], ["O", 0.4391, 0.5699, 0.7527], ["Al", 0.849, 0.9949, 0.6654], ["O", 0.0081, 0.3758, 0.6881], ["Ti", 0.836, 0.4534, 0.8745], ["O", 0.3885, 0.1006, 0.6959], ["Al", 0.5415, 0.9439, 0.7608], ["Al", 0.16, 0.5286, 0.6654], ["O", 0.1947, 0.3439, 0.8577], ["Al", 0.2555, 0.8883, 0.9255], ["O", 0.12, 0.2737, 0.7508], ["Al", 0.2975, 0.7039, 0.7158], ["O", 0.6887, 0.8396, 0.6431], ["O", 0.3562, 0.2106, 0.8394], ["O", 0.6626, 0.9193, 0.7412], ["Al", 0.5765, 0.5596, 0.7316], ["N", 0.1445, 0.5463, 0.7393], ["Al", 0.9792, 0.7966, 0.8825], ["O", 0.4392, 0.8738, 0.6969], ["O", 0.8526, 0.1946, 0.9625], ["O", 0.3476, 0.6711, 0.9641], ["Al", 0.5538, 0.3234, 0.8354], ["O", 0.946, 0.9689, 0.7562], ["O", 0.0015, 0.0346, 0.9621], ["Al", 0.2411, 0.2807, 0.8279], ["Al", 0.4553, 0.7576, 0.8861], ["Al", 0.2767, 0.0213, 0.845], ["N", 0.5597, 0.1196, 0.7493], ["Al", 0.3742, 0.4553, 0.6738], ["O", 0.9756, 0.1943, 0.9079], ["Al", 0.0101, 0.1865, 0.9458], ["O", 0.3184, 0.1659, 0.6433], ["O", 0.3397, 0.1763, 0.9644], ["N", 0.0864, 0.7508, 0.9066], ["O", 0.2994, 0.5501, 0.6927], ["O", 0.5099, 0.5316, 0.6432], ["Al", 0.5029, 0.0387, 0.8957], ["Al", 0.1167, 0.1228, 0.7686], ["Al", 0.6804, 0.6845, 0.666], ["N", 0.8471, 0.4476, 0.9179], ["O", 0.9334, 0.0998, 0.7022], ["Al", 0.5225, 0.0654, 0.709], ["O", 0.6342, 0.9049, 0.8798], ["Ti", 0.0855, 0.2835, 0.71], ["O", 0.8362, 0.6801, 0.6471], ["O", 0.6768, 0.3282, 0.9638], ["O", 0.1573, 0.4903, 0.914], ["Ti", 0.0484, 0.5782, 0.9264], ["O", 0.5472, 0.4086, 0.7535], ["N", 0.0332, 0.7433, 0.765], ["O", 0.4801, 0.986, 0.6426], ["O", 0.742, 0.7059, 0.745], ["O", 0.4691, 0.4913, 0.9639], ["N", 0.6511, 0.4766, 0.8069], ["Ti", 0.8187, 0.3004, 0.6682], ["O", 0.5556, 0.5526, 0.6937], ["Ti", 0.2366, 0.0932, 0.6801], ["O", 0.7811, 0.8394, 0.6907], ["Ti", 0.3338, 0.5069, 0.9372], ["O", 0.8779, 0.8761, 0.8945], ["Al", 0.3409, 0.839, 0.6621], ["O", 0.0921, 0.9164, 0.6905], ["O", 0.8021, 0.6358, 0.9621], ["Al", 0.81, 0.9208, 0.7263], ["O", 0.3076, 0.3316, 0.9136], ["O", 0.5631, 0.3957, 0.9168], ["O", 0.7012, 0.3365, 0.6438], ["O", 0.3185, 0.3774, 0.7952], ["O", 0.1806, 0.6996, 0.685], ["Al", 0.4321, 0.718, 0.8162], ["Al", 0.3908, 0.2378, 0.9292], ["O", 0.274, 0.6116, 0.7954], ["Ti", 0.6304, 0.2943, 0.7684], ["O", 0.1585, 0.3363, 0.9641], ["Al", 0.489, 0.0205, 0.8199], ["O", 0.5055, 0.9991, 0.9655], ["O", 0.383, 0.7204, 0.8514], ["O", 0.5273, 0.9035, 0.8], ["O", 0.2304, 0.0538, 0.7594], ["O", 0.0052, 0.5042, 0.6432], ["O", 0.246, 0.2771, 0.6931], ["O", 0.8929, 0.0573, 0.8502], ["N", 0.4609, 0.616, 0.9086], ["O", 0.5419, 0.4801, 0.8577], ["Al", 0.5023, 0.4948, 0.786], ["O", 0.1928, 0.8442, 0.9623], ["Al", 0.7643, 0.2612, 0.9376], ["Ti", 0.6915, 0.6199, 0.8324], ["Ti", 0.8237, 0.0065, 0.8868], ["O", 0.2959, 0.9464, 0.8101], ["O", 0.6956, 0.1857, 0.6935]]}, "structure_after_r2scan": {"lattice_angstrom": [[9.228, 5.328, 0.0], [-9.228, 5.328, 0.0], [0.0, 0.0, 45.119]], "sites_fractional": [["Si", 0.0008, 0.5025, 0.6066], ["Si", 0.168, 0.8337, 0.6067], ["Si", 0.0016, 0.0036, 0.6084], ["Si", 0.173, 0.3395, 0.6079], ["Si", 0.3329, 0.6674, 0.6055], ["Si", 0.3308, 0.1646, 0.6079], ["Si", 0.501, 0.5032, 0.6063], ["Si", 0.6683, 0.8324, 0.6064], ["Si", 0.497, 0.9974, 0.6078], ["Si", 0.6715, 0.333, 0.608], ["Si", 0.8346, 0.6657, 0.6089], ["Si", 0.8314, 0.1616, 0.609], ["C", 0.1662, 0.6672, 0.5922], ["C", 0.3328, 0.0004, 0.5931], ["C", 0.1671, 0.1697, 0.594], ["C", 0.3356, 0.5023, 0.5923], ["C", 0.5017, 0.8331, 0.5933], ["C", 0.5017, 0.3334, 0.5953], ["C", 0.6697, 0.6663, 0.5934], ["C", 0.8344, 0.9999, 0.5934], ["C", 0.6665, 0.1645, 0.5944], ["C", 0.8343, 0.5015, 0.5936], ["C", 0.0001, 0.8342, 0.5949], ["C", 0.0001, 0.3327, 0.5952], ["Si", 0.1663, 0.6667, 0.551], ["Si", 0.3331, 0.0001, 0.5516], ["Si", 0.1664, 0.1672, 0.5519], ["Si", 0.3336, 0.5003, 0.5511], ["Si", 0.5004, 0.8333, 0.5515], ["Si", 0.5003, 0.3329, 0.5522], ["Si", 0.6676, 0.6665, 0.5515], ["Si", 0.8336, 0.0005, 0.5517], ["Si", 0.6666, 0.1659, 0.5521], ["Si", 0.8334, 0.5006, 0.5517], ["Si", 0.9997, 0.8333, 0.5521], ["Si", 0.9997, 0.3325, 0.5523], ["C", 0.1667, 0.5, 0.5377], ["C", 0.3333, 0.8333, 0.5377], ["C", 0.1667, 1.0, 0.5377], ["C", 0.3333, 0.3333, 0.5377], ["C", 0.5, 0.6667, 0.5377], ["C", 0.5, 0.1667, 0.5377], ["C", 0.6667, 0.5, 0.5377], ["C", 0.8333, 0.8333, 0.5377], ["C", 0.6667, 1.0, 0.5377], ["C", 0.8333, 0.3333, 0.5377], ["C", 0.0, 0.6667, 0.5377], ["C", 0.0, 0.1667, 0.5377], ["Si", 0.1667, 0.5, 0.4958], ["Si", 0.3333, 0.8333, 0.4958], ["Si", 0.1667, 1.0, 0.4958], ["Si", 0.3333, 0.3333, 0.4958], ["Si", 0.5, 0.6667, 0.4958], ["Si", 0.5, 0.1667, 0.4958], ["Si", 0.6667, 0.5, 0.4958], ["Si", 0.8333, 0.8333, 0.4958], ["Si", 0.6667, 1.0, 0.4958], ["Si", 0.8333, 0.3333, 0.4958], ["Si", 0.0, 0.6667, 0.4958], ["Si", 0.0, 0.1667, 0.4958], ["C", 0.1667, 0.6667, 0.4818], ["C", 0.3333, 0.0, 0.4818], ["C", 0.1667, 0.1667, 0.4818], ["C", 0.3333, 0.5, 0.4818], ["C", 0.5, 0.8333, 0.4818], ["C", 0.5, 0.3333, 0.4818], ["C", 0.6667, 0.6667, 0.4818], ["C", 0.8333, 0.0, 0.4818], ["C", 0.6667, 0.1667, 0.4818], ["C", 0.8333, 0.5, 0.4818], ["C", 0.0, 0.8333, 0.4818], ["C", 0.0, 0.3333, 0.4818], ["Si", 0.1667, 0.6667, 0.4399], ["Si", 0.3333, 0.0, 0.4399], ["Si", 0.1667, 0.1667, 0.4399], ["Si", 0.3333, 0.5, 0.4399], ["Si", 0.5, 0.8333, 0.4399], ["Si", 0.5, 0.3333, 0.4399], ["Si", 0.6667, 0.6667, 0.4399], ["Si", 0.8333, 0.0, 0.4399], ["Si", 0.6667, 0.1667, 0.4399], ["Si", 0.8333, 0.5, 0.4399], ["Si", 0.0, 0.8333, 0.4399], ["Si", 0.0, 0.3333, 0.4399], ["C", 1.0, 0.5, 0.4261], ["C", 0.1667, 0.8333, 0.4261], ["C", 0.0, 0.0, 0.4261], ["C", 0.1667, 0.3333, 0.4261], ["C", 0.3333, 0.6667, 0.4261], ["C", 0.3333, 0.1667, 0.4261], ["C", 0.5, 0.5, 0.4261], ["C", 0.6667, 0.8333, 0.4261], ["C", 0.5, 1.0, 0.4261], ["C", 0.6667, 0.3333, 0.4261], ["C", 0.8333, 0.6667, 0.4261], ["C", 0.8333, 0.1667, 0.4261], ["Si", 1.0, 0.5, 0.3842], ["Si", 0.1667, 0.8333, 0.3842], ["Si", 0.0, 0.0, 0.3842], ["Si", 0.1667, 0.3333, 0.3842], ["Si", 0.3333, 0.6667, 0.3842], ["Si", 0.3333, 0.1667, 0.3842], ["Si", 0.5, 0.5, 0.3842], ["Si", 0.6667, 0.8333, 0.3842], ["Si", 0.5, 1.0, 0.3842], ["Si", 0.6667, 0.3333, 0.3842], ["Si", 0.8333, 0.6667, 0.3842], ["Si", 0.8333, 0.1667, 0.3842], ["C", 0.1667, 0.6667, 0.3702], ["C", 0.3333, 0.0, 0.3702], ["C", 0.1667, 0.1667, 0.3702], ["C", 0.3333, 0.5, 0.3702], ["C", 0.5, 0.8333, 0.3702], ["C", 0.5, 0.3333, 0.3702], ["C", 0.6667, 0.6667, 0.3702], ["C", 0.8333, 0.0, 0.3702], ["C", 0.6667, 0.1667, 0.3702], ["C", 0.8333, 0.5, 0.3702], ["C", 0.0, 0.8333, 0.3702], ["C", 0.0, 0.3333, 0.3702], ["H", 0.1667, 0.6667, 0.3465], ["H", 0.3333, 0.0, 0.3465], ["H", 0.1667, 0.1667, 0.3465], ["H", 0.3333, 0.5, 0.3465], ["H", 0.5, 0.8333, 0.3465], ["H", 0.5, 0.3333, 0.3465], ["H", 0.6667, 0.6667, 0.3465], ["H", 0.8333, 0.0, 0.3465], ["H", 0.6667, 0.1667, 0.3465], ["H", 0.8333, 0.5, 0.3465], ["H", 0.0, 0.8333, 0.3465], ["H", 0.0, 0.3333, 0.3465], ["Si", 0.0046, 0.5051, 0.0011], ["Si", 0.1736, 0.8381, 0.9971], ["Si", 0.0002, 0.0016, 0.9987], ["Si", 0.1654, 0.332, 0.0009], ["Si", 0.3339, 0.668, 0.0002], ["Si", 0.3349, 0.1687, 0.0], ["Si", 0.4946, 0.4997, 0.9993], ["Si", 0.6645, 0.8346, 0.9981], ["Si", 0.5046, 0.0046, 0.0003], ["Si", 0.6668, 0.3335, 0.0028], ["Si", 0.8279, 0.662, 0.9977], ["Si", 0.8357, 0.1692, 0.0015], ["C", 0.17, 0.6716, 0.0137], ["C", 0.3364, 0.0029, 0.0134], ["C", 0.167, 0.1664, 0.0141], ["C", 0.3304, 0.5002, 0.014], ["C", 0.4996, 0.8348, 0.0138], ["C", 0.5008, 0.3364, 0.0141], ["C", 0.6647, 0.6676, 0.0124], ["C", 0.8326, 0.0002, 0.0132], ["C", 0.6696, 0.1686, 0.0148], ["C", 0.8348, 0.5013, 0.0141], ["C", 0.9999, 0.8321, 0.0106], ["C", 0.0008, 0.3352, 0.0144], ["Si", 0.1678, 0.6682, 0.0556], ["Si", 0.3334, 0.9999, 0.0553], ["Si", 0.1666, 0.1662, 0.0557], ["Si", 0.3328, 0.5001, 0.0558], ["Si", 0.4996, 0.8332, 0.0556], ["Si", 0.5, 0.3342, 0.0559], ["Si", 0.6663, 0.6669, 0.0549], ["Si", 0.8329, 0.9995, 0.0554], ["Si", 0.6672, 0.1666, 0.0564], ["Si", 0.8338, 0.5008, 0.0559], ["Si", 0.0, 0.8329, 0.0543], ["Si", 0.0001, 0.3335, 0.0561], ["C", 0.1667, 0.5, 0.0696], ["C", 0.3333, 0.8333, 0.0696], ["C", 0.1667, 1.0, 0.0696], ["C", 0.3333, 0.3333, 0.0696], ["C", 0.5, 0.6667, 0.0696], ["C", 0.5, 0.1667, 0.0696], ["C", 0.6667, 0.5, 0.0696], ["C", 0.8333, 0.8333, 0.0696], ["C", 0.6667, 1.0, 0.0696], ["C", 0.8333, 0.3333, 0.0696], ["C", 0.0, 0.6667, 0.0696], ["C", 0.0, 0.1667, 0.0696], ["Si", 0.1667, 0.5, 0.1116], ["Si", 0.3333, 0.8333, 0.1116], ["Si", 0.1667, 1.0, 0.1116], ["Si", 0.3333, 0.3333, 0.1116], ["Si", 0.5, 0.6667, 0.1116], ["Si", 0.5, 0.1667, 0.1116], ["Si", 0.6667, 0.5, 0.1116], ["Si", 0.8333, 0.8333, 0.1116], ["Si", 0.6667, 1.0, 0.1116], ["Si", 0.8333, 0.3333, 0.1116], ["Si", 0.0, 0.6667, 0.1116], ["Si", 0.0, 0.1667, 0.1116], ["C", 0.1667, 0.6667, 0.1256], ["C", 0.3333, 0.0, 0.1256], ["C", 0.1667, 0.1667, 0.1256], ["C", 0.3333, 0.5, 0.1256], ["C", 0.5, 0.8333, 0.1256], ["C", 0.5, 0.3333, 0.1256], ["C", 0.6667, 0.6667, 0.1256], ["C", 0.8333, 0.0, 0.1256], ["C", 0.6667, 0.1667, 0.1256], ["C", 0.8333, 0.5, 0.1256], ["C", 0.0, 0.8333, 0.1256], ["C", 0.0, 0.3333, 0.1256], ["Si", 0.1667, 0.6667, 0.1674], ["Si", 0.3333, 0.0, 0.1674], ["Si", 0.1667, 0.1667, 0.1674], ["Si", 0.3333, 0.5, 0.1674], ["Si", 0.5, 0.8333, 0.1674], ["Si", 0.5, 0.3333, 0.1674], ["Si", 0.6667, 0.6667, 0.1674], ["Si", 0.8333, 0.0, 0.1674], ["Si", 0.6667, 0.1667, 0.1674], ["Si", 0.8333, 0.5, 0.1674], ["Si", 0.0, 0.8333, 0.1674], ["Si", 0.0, 0.3333, 0.1674], ["C", 1.0, 0.5, 0.1812], ["C", 0.1667, 0.8333, 0.1812], ["C", 0.0, 0.0, 0.1812], ["C", 0.1667, 0.3333, 0.1812], ["C", 0.3333, 0.6667, 0.1812], ["C", 0.3333, 0.1667, 0.1812], ["C", 0.5, 0.5, 0.1812], ["C", 0.6667, 0.8333, 0.1812], ["C", 0.5, 1.0, 0.1812], ["C", 0.6667, 0.3333, 0.1812], ["C", 0.8333, 0.6667, 0.1812], ["C", 0.8333, 0.1667, 0.1812], ["Si", 1.0, 0.5, 0.2232], ["Si", 0.1667, 0.8333, 0.2232], ["Si", 0.0, 0.0, 0.2232], ["Si", 0.1667, 0.3333, 0.2232], ["Si", 0.3333, 0.6667, 0.2232], ["Si", 0.3333, 0.1667, 0.2232], ["Si", 0.5, 0.5, 0.2232], ["Si", 0.6667, 0.8333, 0.2232], ["Si", 0.5, 1.0, 0.2232], ["Si", 0.6667, 0.3333, 0.2232], ["Si", 0.8333, 0.6667, 0.2232], ["Si", 0.8333, 0.1667, 0.2232], ["C", 0.1667, 0.6667, 0.2372], ["C", 0.3333, 0.0, 0.2372], ["C", 0.1667, 0.1667, 0.2372], ["C", 0.3333, 0.5, 0.2372], ["C", 0.5, 0.8333, 0.2372], ["C", 0.5, 0.3333, 0.2372], ["C", 0.6667, 0.6667, 0.2372], ["C", 0.8333, 0.0, 0.2372], ["C", 0.6667, 0.1667, 0.2372], ["C", 0.8333, 0.5, 0.2372], ["C", 0.0, 0.8333, 0.2372], ["C", 0.0, 0.3333, 0.2372], ["H", 0.1667, 0.6667, 0.2609], ["H", 0.3333, 0.0, 0.2609], ["H", 0.1667, 0.1667, 0.2609], ["H", 0.3333, 0.5, 0.2609], ["H", 0.5, 0.8333, 0.2609], ["H", 0.5, 0.3333, 0.2609], ["H", 0.6667, 0.6667, 0.2609], ["H", 0.8333, 0.0, 0.2609], ["H", 0.6667, 0.1667, 0.2609], ["H", 0.8333, 0.5, 0.2609], ["H", 0.0, 0.8333, 0.2609], ["H", 0.0, 0.3333, 0.2609], ["O", 0.404, 0.9641, 0.8564], ["Ti", 0.2085, 0.8152, 0.7693], ["Al", 0.0586, 0.2952, 0.8837], ["Al", 0.9445, 0.8914, 0.8282], ["O", 0.3408, 0.0608, 0.91], ["O", 0.1722, 0.8264, 0.6437], ["O", 0.33, 0.763, 0.748], ["O", 0.822, 0.5406, 0.8615], ["Ti", 0.8706, 0.7181, 0.7673], ["Al", 0.7129, 0.4744, 0.9409], ["O", 0.2027, 0.3778, 0.6439], ["O", 0.0578, 0.8468, 0.8505], ["O", 0.5481, 0.0958, 0.8074], ["O", 0.9976, 0.0104, 0.6449], ["O", 0.9129, 0.3162, 0.8693], ["Al", 0.5012, 0.8488, 0.9465], ["O", 0.0228, 0.517, 0.9653], ["O", 0.8912, 0.5188, 0.6975], ["Ti", 0.2298, 0.4247, 0.7666], ["O", 0.0622, 0.0416, 0.8057], ["Al", 0.4673, 0.4545, 0.8947], ["N", 0.4156, 0.8619, 0.9117], ["Al", 0.01, 0.6905, 0.6731], ["O", 0.6641, 0.1538, 0.9086], ["O", 0.6477, 0.8391, 0.9623], ["O", 0.8238, 0.1399, 0.6459], ["Ti", 0.9511, 0.49, 0.7361], ["O", 0.5475, 0.5797, 0.8053], ["O", 0.583, 0.2272, 0.8664], ["O", 0.3143, 0.6669, 0.6418], ["O", 0.8003, 0.3455, 0.7555], ["O", 0.8404, 0.7258, 0.8085], ["O", 0.4142, 0.4895, 0.7514], ["Al", 0.8392, 0.9825, 0.6645], ["O", 0.0057, 0.349, 0.6842], ["Ti", 0.7721, 0.3432, 0.8812], ["O", 0.3554, 0.0541, 0.6943], ["Al", 0.5264, 0.8864, 0.7572], ["Al", 0.1577, 0.5086, 0.6639], ["O", 0.1525, 0.2736, 0.8548], ["Al", 0.2483, 0.8665, 0.924], ["O", 0.1062, 0.2101, 0.7499], ["Al", 0.2962, 0.6713, 0.7128], ["O", 0.6853, 0.8275, 0.6428], ["O", 0.3125, 0.1273, 0.8351], ["O", 0.6524, 0.8631, 0.7397], ["Al", 0.5525, 0.4797, 0.7305], ["N", 0.1147, 0.4571, 0.7374], ["Al", 0.9574, 0.7091, 0.8799], ["O", 0.4333, 0.8497, 0.6955], ["O", 0.8489, 0.1837, 0.963], ["O", 0.3483, 0.6711, 0.9626], ["Al", 0.5068, 0.2022, 0.8317], ["O", 0.9288, 0.9047, 0.7517], ["O", 0.9979, 0.0223, 0.963], ["Al", 0.2, 0.2026, 0.8263], ["Al", 0.4692, 0.7604, 0.8859], ["Al", 0.2404, 0.9381, 0.8408], ["N", 0.5395, 0.0605, 0.7467], ["Al", 0.364, 0.4222, 0.6724], ["O", 0.9699, 0.1366, 0.908], ["Al", 0.0035, 0.1704, 0.9464], ["O", 0.3123, 0.1569, 0.6437], ["O", 0.3399, 0.1739, 0.9646], ["N", 0.091, 0.7105, 0.9052], ["O", 0.299, 0.528, 0.6913], ["O", 0.5051, 0.5232, 0.643], ["Al", 0.4894, 0.0491, 0.8923], ["Al", 0.0951, 0.0545, 0.7666], ["Al", 0.6706, 0.6613, 0.6658], ["N", 0.8325, 0.4197, 0.9203], ["O", 0.9156, 0.077, 0.7021], ["Al", 0.5068, 0.0402, 0.7058], ["O", 0.656, 0.8836, 0.8908], ["Ti", 0.0794, 0.2651, 0.7104], ["O", 0.8307, 0.6603, 0.6468], ["O", 0.6671, 0.3222, 0.9657], ["O", 0.1289, 0.4371, 0.9119], ["Ti", 0.035, 0.5374, 0.9253], ["O", 0.5205, 0.3271, 0.7532], ["N", 0.0158, 0.6677, 0.76], ["O", 0.4739, 0.9752, 0.6431], ["O", 0.7219, 0.6052, 0.7456], ["O", 0.4657, 0.4881, 0.9634], ["N", 0.5992, 0.368, 0.8094], ["Ti", 0.8137, 0.3185, 0.6722], ["O", 0.5453, 0.5069, 0.6929], ["Ti", 0.2037, 0.0466, 0.677], ["O", 0.7727, 0.8138, 0.6896], ["Ti", 0.3247, 0.4955, 0.9378], ["O", 0.8599, 0.7846, 0.8955], ["Al", 0.3328, 0.8251, 0.6616], ["O", 0.0633, 0.867, 0.6892], ["O", 0.8005, 0.6282, 0.9622], ["Al", 0.8107, 0.9075, 0.7231], ["O", 0.3029, 0.3196, 0.913], ["O", 0.5593, 0.3847, 0.9173], ["O", 0.7002, 0.3349, 0.6439], ["O", 0.2882, 0.3038, 0.7945], ["O", 0.1693, 0.6712, 0.6859], ["Al", 0.4417, 0.659, 0.8121], ["Al", 0.3803, 0.2229, 0.9289], ["O", 0.2682, 0.547, 0.7964], ["Ti", 0.6099, 0.2208, 0.7693], ["O", 0.1528, 0.3255, 0.9639], ["Al", 0.4582, 0.9078, 0.823], ["O", 0.5349, 0.0169, 0.9641], ["O", 0.4442, 0.7481, 0.8458], ["O", 0.5135, 0.8322, 0.7943], ["O", 0.2063, 0.9771, 0.7616], ["O", 0.007, 0.5125, 0.6435], ["O", 0.2289, 0.2464, 0.6921], ["O", 0.8664, 0.9631, 0.8502], ["N", 0.4372, 0.5999, 0.9072], ["O", 0.535, 0.4822, 0.8594], ["Al", 0.4757, 0.4085, 0.7857], ["O", 0.1989, 0.8457, 0.9616], ["Al", 0.7286, 0.2249, 0.943], ["Ti", 0.6722, 0.5331, 0.8322], ["Ti", 0.8391, 0.939, 0.8893], ["O", 0.2661, 0.8483, 0.8095], ["O", 0.6804, 0.1829, 0.6936]]}, "definitions": "The barrier for holes is the channel's valence edge less the insulator's, and that for electrons is the insulator's conduction edge less the channel's. By our own rule, the glass's valence edge passes over one filled level for every 20 anions, which in oxides usually puts it 0.2 to 0.7 eV under the highest, and with nitrogen can put it further. Its conduction edge passes over up to as many empty levels that are spread over fewer than ten atoms.", "run_times": ["r²SCAN and HSE06 on the channel's crystal (8 atoms): 8 s on 16 vCPUs (Intel Xeon).", "melt, quench and vibrations of the glass with PET-MAD, 6 runs (121 atoms): 2,040 to 2,513 s each on 4 vCPUs (AMD EPYC).", "r²SCAN relaxation of the glass in the DFT code, 6 runs (121 atoms): 172 to 491 s each on 16 vCPUs (AMD EPYC, Intel Xeon).", "levels of the glass in the DFT code, once with HSE06 and twice with dielectric-dependent PBE0, 6 runs (121 atoms): 249 to 931 s each on 16 vCPUs (AMD EPYC, Intel Xeon).", "melt and quench of the insulator on the channel with PET-MAD, 10 runs (290 atoms): 516 to 2,586 s each on 16 vCPUs (AMD EPYC, Intel Xeon).", "r²SCAN relaxation of the stack in the DFT code, 10 runs (386 atoms): 250 to 949 s each on 16 vCPUs (Intel Xeon)."]}